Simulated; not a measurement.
{"material": "amorphous Zn₀.₆Dy₀.₄O₀.₈₇N₀.₂₂ on Ge", "family": "amorphous insulators on silicon, germanium and other cubic channels", "design": {"channel": "Ge", "host": "Zn", "guest": "Dy", "share": 0.4, "nitrogen": 0.2}, "what": "one cell of amorphous Zn₀.₆Dy₀.₄O₀.₈₇N₀.₂₂", "formula": "Dy22Zn33N12O48", "method": "Quenched from the melt with the learned potential PET-MAD, which also gave the vibrations, and relaxed with its cell in r²SCAN (our DFT code). The gap with vibrations is from one snapshot, so its difference from the gap at rest is noisy. A gap is at Γ. It passes over one filled level for every 20 anions, and up to as many empty ones that are spread over fewer than ten atoms. The optical permittivity is from r²SCAN in VASP.", "check_against_measurements": {"summary": "This method failed its check, against internal photoemission from one group on 12 channels and photoemission from seven groups on silicon. Between channels, a change in the insulator's conduction edge over the channel's valence edge was 0.68 eV off (root mean square), where 0.5 was allowed and predicting no change gives 0.70. A change of insulator was 0.69 eV off for electrons, against 0.64, and 0.87 for holes, against 0.92. Without silica, both were about twice as far off as predicting no change. Against internal photoemission, the conduction edges of insulators other than silica lay 0.5 eV too low on silicon, on average, and 0.5 eV too high on germanium. Barriers for holes were 0.7 eV too high on average, and Al₂O₃'s and HfO₂'s on silicon 0.9 to 2.3 eV too high. Nine of the alloy channels weren't compared, SiGe among them. The channel's gap, which the barrier for electrons subtracts, is unchecked, as are the density, the permittivity and the bonds.", "properties": {}}, "known_limit": "Where our DFT code holds a lanthanide's 4f shell in the core, it uses pslibrary's PAW files with an added f projector. That projector was set by agreement with VASP, so a repeat in VASP isn't wholly independent.", "caveats": ["The learned potential treated Dy as Y. DFT has Dy with its 4f shell in the core, so the edges leave out any 4f levels.", "By our own rule, a cell is partly crystallised if its cations' strongest Bragg peak is over half a perfect crystal's. Glassy ones have 0.15 to 0.4 of it, and some lie between.", "The hybrid's gaps of these glasses can miss those of real films by about 2 eV either way. Silica's is 9.9 eV against a measured 8.9 (Afanas'ev and Stesmans, 2000)."], "quench_ps": 14.4, "partly_crystallised": false, "density_g_cm3": 6.555, "optical_permittivity_zz": 4.251, "gap_ev": {"r2scan": 1.917, "hse06": 2.844, "dielectric_dependent_pbe0": 3.447, "dielectric_dependent_pbe0_with_vibrations": 3.197}, "cations": {"Dy": {"anions_around": 5.682, "median_bond_angstrom": 2.284}, "Zn": {"anions_around": 3.515, "median_bond_angstrom": 1.974}}, "largest_force_left_ev_angstrom": 0.036, "structure_from_learned_potential": {"lattice_angstrom": [[12.016, 0.0, 0.0], [0.0, 12.016, 0.0], [0.0, 0.0, 12.016]], "sites_fractional": [["O", 0.7847, 0.5526, 0.3947], ["O", 0.879, 0.7431, 0.4817], ["O", 0.7918, 0.5457, 0.8686], ["O", 0.5136, 0.7291, 0.042], ["Dy", 0.4607, 0.8941, 0.7515], ["O", 0.4184, 0.3796, 0.1316], ["O", 0.5893, 0.2328, 0.0596], ["Dy", 0.7525, 0.2023, 0.1533], ["Zn", 0.4934, 0.714, 0.3773], ["Dy", 0.0946, 0.9399, 0.0874], ["N", 0.846, 0.1392, 0.3214], ["Dy", 0.6248, 0.6125, 0.922], ["Zn", 0.6976, 0.1025, 0.3874], ["Zn", 0.2182, 0.9515, 0.8492], ["Dy", 0.9588, 0.8783, 0.8179], ["O", 0.3213, 0.7134, 0.1949], ["Dy", 0.9465, 0.5677, 0.4877], ["Zn", 0.8969, 0.7381, 0.1996], ["Dy", 0.5357, 0.0772, 0.9732], ["Dy", 0.0304, 0.8165, 0.4024], ["O", 0.0515, 0.1633, 0.5579], ["O", 0.0911, 0.6857, 0.565], ["O", 0.7461, 0.7571, 0.979], ["O", 0.9481, 0.9735, 0.9631], ["Zn", 0.7209, 0.4311, 0.4721], ["Zn", 0.7663, 0.2498, 0.5829], ["O", 0.651, 0.1606, 0.5329], ["N", 0.8647, 0.3567, 0.5073], ["O", 0.2622, 0.9505, 0.1586], ["N", 0.2844, 0.3063, 0.8941], ["O", 0.0121, 0.0914, 0.1479], ["Dy", 0.6557, 0.8384, 0.1176], ["O", 0.1539, 0.0727, 0.9484], ["Zn", 0.4916, 0.2624, 0.2035], ["Zn", 0.292, 0.1484, 0.9065], ["O", 0.3229, 0.551, 0.9805], ["Zn", 0.7051, 0.844, 0.8435], ["Zn", 0.8647, 0.2986, 0.3544], ["N", 0.3801, 0.002, 0.89], ["O", 0.493, 0.9697, 0.5985], ["Zn", 0.8729, 0.6462, 0.7557], ["N", 0.6078, 0.7322, 0.4989], ["O", 0.9855, 0.6998, 0.8743], ["O", 0.9338, 0.5267, 0.6735], ["Dy", 0.3391, 0.9287, 0.5053], ["Zn", 0.1892, 0.1704, 0.4604], ["O", 0.9757, 0.9587, 0.4961], ["Zn", 0.1019, 0.558, 0.6648], ["N", 0.5516, 0.158, 0.3032], ["N", 0.1156, 0.9222, 0.7284], ["Zn", 0.5494, 0.3779, 0.0065], ["Zn", 0.3671, 0.6592, 0.6003], ["Zn", 0.2831, 0.4455, 0.5434], ["Zn", 0.7982, 0.0248, 0.9813], ["O", 0.8072, 0.7878, 0.7269], ["Zn", 0.9503, 0.1055, 0.4372], ["O", 0.7179, 0.9478, 0.4286], ["Zn", 0.7363, 0.7145, 0.4049], ["O", 0.1984, 0.8203, 0.9665], ["Zn", 0.0272, 0.3216, 0.5156], ["Dy", 0.3641, 0.8546, 0.046], ["Dy", 0.0115, 0.4754, 0.1872], ["O", 0.0815, 0.3106, 0.1071], ["Dy", 0.2229, 0.6376, 0.3318], ["O", 0.7461, 0.0056, 0.1359], ["O", 0.3249, 0.1089, 0.4872], ["O", 0.3581, 0.357, 0.4292], ["O", 0.5772, 0.3837, 0.4718], ["O", 0.0962, 0.5271, 0.0437], ["N", 0.6692, 0.9982, 0.8708], ["O", 0.5385, 0.4579, 0.8705], ["Zn", 0.8882, 0.9987, 0.2299], ["O", 0.8289, 0.3745, 0.2166], ["Dy", 0.0114, 0.1831, 0.982], ["Zn", 0.6091, 0.7103, 0.6454], ["Dy", 0.8176, 0.895, 0.5668], ["Zn", 0.2279, 0.3623, 0.3382], ["N", 0.1025, 0.2708, 0.3671], ["O", 0.3638, 0.6075, 0.4419], ["Dy", 0.2415, 0.3989, 0.0651], ["Zn", 0.1465, 0.3575, 0.8329], ["O", 0.6139, 0.5144, 0.0778], ["Dy", 0.8594, 0.3929, 0.7838], ["O", 0.3779, 0.5089, 0.6491], ["Dy", 0.4402, 0.5827, 0.1329], ["O", 0.5382, 0.5786, 0.2904], ["O", 0.5116, 0.9607, 0.1064], ["O", 0.8797, 0.5948, 0.1302], ["Dy", 0.7216, 0.5393, 0.2209], ["Zn", 0.5015, 0.0096, 0.2665], ["O", 0.1784, 0.5173, 0.7946], ["Dy", 0.4894, 0.2151, 0.4742], ["O", 0.0364, 0.614, 0.3287], ["N", 0.4572, 0.8804, 0.3563], ["Zn", 0.1708, 0.7958, 0.6492], ["O", 0.7318, 0.7302, 0.2412], ["O", 0.0022, 0.3113, 0.8428], ["Zn", 0.3135, 0.8623, 0.2771], ["O", 0.2129, 0.823, 0.3989], ["Zn", 0.8741, 0.6438, 0.9791], ["Zn", 0.4731, 0.4833, 0.4077], ["Zn", 0.5764, 0.8975, 0.4778], ["O", 0.8307, 0.1885, 0.9973], ["Dy", 0.3677, 0.4614, 0.8218], ["Zn", 0.7538, 0.0977, 0.773], ["Dy", 0.1577, 0.6423, 0.9309], ["O", 0.7634, 0.2504, 0.7414], ["O", 0.2179, 0.4808, 0.2361], ["O", 0.5746, 0.7433, 0.7901], ["Zn", 0.0384, 0.0343, 0.6473], ["O", 0.1239, 0.4504, 0.5384], ["N", 0.3322, 0.7999, 0.6552], ["N", 0.9801, 0.8639, 0.228], ["O", 0.8751, 0.0106, 0.7039], ["Zn", 0.0661, 0.2039, 0.2335]]}, "structure_after_r2scan": {"lattice_angstrom": [[11.847, 0.227, -0.31], [0.227, 11.569, 0.058], [-0.31, 0.058, 12.339]], "sites_fractional": [["O", 0.7844, 0.5478, 0.3923], ["O", 0.883, 0.7336, 0.4829], ["O", 0.7841, 0.5461, 0.8708], ["O", 0.5144, 0.7375, 0.0451], ["Dy", 0.4678, 0.9168, 0.7458], ["O", 0.4299, 0.3797, 0.132], ["O", 0.6082, 0.2351, 0.081], ["Dy", 0.7922, 0.2006, 0.1393], ["Zn", 0.4984, 0.7082, 0.3878], ["Dy", 0.0857, 0.9427, 0.0831], ["N", 0.8446, 0.1361, 0.3215], ["Dy", 0.6169, 0.6194, 0.924], ["Zn", 0.6966, 0.0993, 0.3788], ["Zn", 0.2164, 0.9484, 0.8536], ["Dy", 0.9488, 0.8784, 0.8113], ["O", 0.3202, 0.7168, 0.1932], ["Dy", 0.9513, 0.5488, 0.4854], ["Zn", 0.9058, 0.7336, 0.2039], ["Dy", 0.5565, 0.08, 0.989], ["Dy", 0.0327, 0.8056, 0.4111], ["O", 0.0414, 0.1684, 0.5724], ["O", 0.1083, 0.6812, 0.5552], ["O", 0.7425, 0.7631, 0.9772], ["O", 0.9482, 0.9974, 0.9412], ["Zn", 0.7182, 0.4319, 0.4708], ["Zn", 0.7683, 0.2509, 0.5729], ["O", 0.6754, 0.1228, 0.5465], ["N", 0.8696, 0.3505, 0.504], ["O", 0.2519, 0.9656, 0.1585], ["N", 0.2811, 0.3073, 0.893], ["O", 0.9791, 0.1068, 0.1294], ["Dy", 0.6608, 0.8426, 0.1154], ["O", 0.1622, 0.0727, 0.9556], ["Zn", 0.5051, 0.2604, 0.2149], ["Zn", 0.3017, 0.1456, 0.9065], ["O", 0.3305, 0.5532, 0.9808], ["Zn", 0.7013, 0.8492, 0.8416], ["Zn", 0.9091, 0.3014, 0.356], ["N", 0.3845, 0.9966, 0.8944], ["O", 0.4885, 0.0008, 0.5869], ["Zn", 0.8697, 0.6296, 0.7581], ["N", 0.6181, 0.7354, 0.5077], ["O", 0.9771, 0.6978, 0.8772], ["O", 0.9386, 0.5258, 0.665], ["Dy", 0.3297, 0.9346, 0.4986], ["Zn", 0.1615, 0.1943, 0.4726], ["O", 0.9736, 0.9548, 0.4988], ["Zn", 0.1043, 0.5631, 0.6656], ["N", 0.5391, 0.1531, 0.3258], ["N", 0.1103, 0.9094, 0.7379], ["Zn", 0.5548, 0.3796, 0.0183], ["Zn", 0.3731, 0.6601, 0.5966], ["Zn", 0.2801, 0.4286, 0.556], ["Zn", 0.793, 0.0494, 0.9359], ["O", 0.7936, 0.7807, 0.721], ["Zn", 0.9375, 0.1134, 0.4549], ["O", 0.7114, 0.9316, 0.4083], ["Zn", 0.7339, 0.7188, 0.4006], ["O", 0.1902, 0.8254, 0.9754], ["Zn", 0.9935, 0.3281, 0.622], ["Dy", 0.3623, 0.8676, 0.049], ["Dy", 0.0252, 0.4692, 0.1885], ["O", 0.0931, 0.3045, 0.0906], ["Dy", 0.2319, 0.6368, 0.3257], ["O", 0.7257, 0.0221, 0.0788], ["O", 0.3028, 0.1209, 0.4953], ["O", 0.356, 0.3517, 0.4396], ["O", 0.5817, 0.3653, 0.488], ["O", 0.1033, 0.5308, 0.0473], ["N", 0.6538, 0.012, 0.8417], ["O", 0.5473, 0.4487, 0.877], ["Zn", 0.9069, 0.9991, 0.2566], ["O", 0.8524, 0.3727, 0.2132], ["Dy", 0.0203, 0.1883, 0.9617], ["Zn", 0.6315, 0.7152, 0.6535], ["Dy", 0.8115, 0.8898, 0.5577], ["Zn", 0.2274, 0.3521, 0.3417], ["N", 0.086, 0.2766, 0.3464], ["O", 0.3721, 0.6065, 0.4436], ["Dy", 0.2502, 0.3985, 0.0628], ["Zn", 0.1417, 0.3619, 0.8208], ["O", 0.6188, 0.522, 0.0805], ["Dy", 0.8168, 0.3596, 0.8328], ["O", 0.3726, 0.5071, 0.6565], ["Dy", 0.4466, 0.5858, 0.1373], ["O", 0.5427, 0.5667, 0.297], ["O", 0.5083, 0.967, 0.119], ["O", 0.8852, 0.5926, 0.1279], ["Dy", 0.7338, 0.5347, 0.2205], ["Zn", 0.495, 0.0047, 0.2751], ["O", 0.1791, 0.5255, 0.7989], ["Dy", 0.4873, 0.1937, 0.4937], ["O", 0.0421, 0.6059, 0.3301], ["N", 0.4485, 0.8774, 0.3631], ["Zn", 0.1811, 0.7951, 0.6507], ["O", 0.7389, 0.7301, 0.24], ["O", 0.9951, 0.3052, 0.8011], ["Zn", 0.3058, 0.8687, 0.2745], ["O", 0.2123, 0.8232, 0.3932], ["Zn", 0.873, 0.643, 0.9802], ["Zn", 0.4749, 0.4705, 0.4127], ["Zn", 0.5716, 0.9043, 0.4804], ["O", 0.8309, 0.231, 0.9648], ["Dy", 0.3701, 0.4609, 0.8261], ["Zn", 0.7124, 0.0901, 0.7137], ["Dy", 0.1563, 0.646, 0.9335], ["O", 0.7323, 0.2577, 0.7227], ["O", 0.2266, 0.4719, 0.2348], ["O", 0.5698, 0.7503, 0.7879], ["Zn", 0.0347, 0.026, 0.6482], ["O", 0.1214, 0.4218, 0.5688], ["N", 0.3426, 0.8117, 0.6463], ["N", 0.9897, 0.8631, 0.2292], ["O", 0.8671, 0.0073, 0.692], ["Zn", 0.0745, 0.1994, 0.2145]]}, "run_times": ["r²SCAN and HSE06 on the channel's crystal in our DFT code (8 atoms): 44 s on 16 vCPUs (Intel Xeon).", "melt, quench and vibrations of the glass with PET-MAD, 6 runs (115 atoms): 954 to 3,146 s each on 4 vCPUs (AMD EPYC, Intel Xeon).", "r²SCAN relaxation of the glass in our DFT code, 6 runs (115 atoms): 404 to 1,862 s each on 16 vCPUs (Intel Xeon).", "levels of the glass in our DFT code, once with HSE06 and twice with dielectric-dependent PBE0, 6 runs (115 atoms): 347 to 795 s each on 16 vCPUs (AMD EPYC, Intel Xeon).", "melt and quench of the insulator on the channel with PET-MAD, 10 runs (249 atoms): 669 to 1,585 s each on 16 vCPUs (AMD EPYC, Intel Xeon).", "r²SCAN relaxation of the stack in our DFT code, 10 runs (249 atoms): 342 to 769 s each on 16 vCPUs (AMD EPYC, Intel Xeon)."]}